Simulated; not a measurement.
{"formula": "CsTl2PuCl6", "space_group": "P2_1/c", "property": "relaxed structure and formation energy", "method": {"name": "r²SCAN+U (U = 1 eV on Pu)", "program": "dft", "known_error": "On 18 oxides and halides of Np and Pu in our tests, each left out of the fit of its elements' energies, it missed measured formation enthalpies by 0.04 eV per atom on average, but, partly against estimated enthalpies, it put some halides 0.05 to 0.27 too low."}, "notes": ["A learned potential took the relaxation's first steps, and DFT finished it. No distortion of lower symmetry was looked for, except any that an order of spins or orbitals brings, so the crystal may be unstable against one.", "The values with spin–orbit coupling rest on a further run, with no atom moved and the spins started along c. All the others leave it out.", "The hull is built from a list of measured and predicted phases of these elements, in the same method. Most of those were relaxed by a learned potential and then loosely by DFT, which in a few left the potential's cell as it was.", "The energies of the metals with a U, and of O₂, F₂ and Cl₂, each have a shift that is fitted to measured formation enthalpies.", "The density takes Pu's mass number as 244.", "A label such as Cl1 counts that element's sites, in the structure's order.", "The formation energy is relative to bcc Cs, hcp Tl, Pu's fitted energy and Cl₂'s fitted energy.", "Our list of phases has no other structure of this formula, so none was compared.", "The moments on plutonium are the spins alone, without the orbital moment, which opposes the spin and is usually as large or larger. The real moments on plutonium, and their order, may be quite different, or they may vanish. With five 5f electrons plutonium's real moment is about 1 μB at most, and with six it is zero, so a larger spin here doesn't mean a larger real moment.", "Plutonium has no stable isotope, so this crystal is radioactive.", "The formation energy isn't corrected for spin–orbit coupling.", "In our tests on NpO₂ and PuO₂, the gap in r²SCAN+U was 0.9 to 1.4 eV too narrow (against the measured gaps in McCleskey et al., J. Appl. Phys. 113, 013515, 2013).", "With spin–orbit coupling a gap in r²SCAN+U is usually too narrow, so it needn't be nearer the real one than the gap without.", "r²SCAN+U can choose the wrong magnetic order, or give one to a crystal that really has none."], "caution": "Some of these results are doubtful; see the notes after them.", "structure": {"cell": {"a": 7.551, "b": 8.706, "c": 12.727, "beta": 121.68}, "sites": [["Cs", "2a", 0, 0, 0], ["Tl", "4e", 0.2038, 0.0566, 0.7267], ["Pu", "2d", 0.5, 0, 0.5], ["Cl", "4e", 0.1597, 0.1497, 0.4711], ["Cl", "4e", 0.2338, 0.7445, 0.8858], ["Cl", "4e", 0.4331, 0.1092, 0.2811]], "relaxed_in": "r²SCAN+U (U = 1 eV on Pu)", "before_relaxation": {"source": "a calculated one from the Alexandria database", "space_group": "P2_1/c", "cell": {"a": 7.715, "b": 8.671, "c": 13.298, "beta": 123.04}, "sites": [["Cs", "2a", 0, 0, 0], ["Tl", "4e", 0.2078, 0.0474, 0.7203], ["Pu", "2d", 0.5, 0, 0.5], ["Cl", "4e", 0.1686, 0.1514, 0.4754], ["Cl", "4e", 0.2336, 0.743, 0.8908], ["Cl", "4e", 0.4241, 0.1075, 0.2864]]}}, "values": {"formation_energy_eV_per_atom": -1.922, "energy_above_hull_meV_per_atom": 28, "band_gap_eV": 2.01, "gap_is_direct": true, "least_direct_gap_eV": 2.01, "density_g_per_cm3": 4.66, "volume_Å3_per_atom": 35.6, "magnetic_order": "ferromagnetic", "kind_of_order_is_decided_in_this_method": false, "net_moment_μB_per_formula_unit": 5.0, "band_gap_with_spin_orbit_eV": 1.84, "dimensions_of_bonding": 3, "is_polar": false, "nearest_neighbours_Å": {"Pu–Cl": 2.73, "Tl–Cl": 3.14, "Cs–Cl": 3.37}, "neighbours": {"Cs": "6 Cl (2 at 3.37, 2 at 3.48 and 2 at 3.59 Å)", "Tl": "6 Cl at 3.14 to 3.32 Å", "Pu": "6 Cl (4 at 2.73 and 2 at 2.76 Å) [PuCl₆ octahedron, angles 86 to 94°]", "Cl1": "1 Pu at 2.73 Å, 2 Tl at 3.14 and 3.20 Å and 1 Cs at 3.37 Å", "Cl2": "1 Pu at 2.76 Å, 2 Tl at 3.27 and 3.32 Å and 1 Cs at 3.59 Å", "Cl3": "1 Pu at 2.73 Å, 2 Tl at 3.15 and 3.27 Å and 1 Cs at 3.48 Å"}, "lowest_mixture_of_other_formulas": [{"formula": "Tl2PuCl5", "space_group": "Pnma", "share_of_atoms": 0.533, "formation_energy_eV_per_atom": -1.865, "structure_is_from": "Alexandria"}, {"formula": "Cs3PuCl6", "space_group": "C2/c", "share_of_atoms": 0.333, "formation_energy_eV_per_atom": -2.399, "structure_is_by_analogy": true}, {"formula": "TlCl", "space_group": "Cmcm", "share_of_atoms": 0.133, "formation_energy_eV_per_atom": -1.166, "structure_is_from": "the Materials Project"}], "energy_above_that_mixture_meV_per_atom": 28}, "notes_on_the_results": {"notes": ["Through its 6 Cl, Tl shares edges with 1 Tl and 2 Pu, and corners with 4 Tl (Tl–Cl–Tl 114 to 141°) and 2 Pu. Through its 6 Cl, Pu shares edges with 4 Tl, and corners with 4 Tl. That count leaves out Cs.", "The magnetic order is undecided, since the lowest states are too close to rank with confidence. The spins lie 7.6 Å or more apart and hardly couple, so they would be paramagnetic at all but the lowest temperatures.", "Occupations of the f shells' natural orbitals, out of 1 for each spin, with U = 1 eV on Pu: Pu, majority 1.00, 0.99 × 4, 0.07 × 2 and minority 0.04 × 2, 0.03, 0.02, 0.01 × 2, 0.00. These 5f orbitals are found without spin–orbit coupling, which would mix them, so the real states are combinations of them.", "The electrons with a U may settle in several states, and this is the lowest that a search found in this cell.", "The band gap is direct, at the zone-boundary point k = (0.5, 0, 0). Both edges of the gap belong to the majority spin. The valence bands are as high at Γ, to within 0.01 eV. Here k is in the reciprocal axes of the conventional cell."]}, "run_times": {"relaxation_and_ground_state": ["The learned potential PET-OMat, first guess at the structure, which DFT may not use (20 atoms): 10 s on 4 vCPUs (AMD EPYC).", "r²SCAN+U single point, 8 runs (spin-polarised): from 29 s (20 atoms, 12 k-points, light settings) to 1.9 min (20 atoms, 18 k-points) on 16 vCPUs (Intel Xeon), summing to 7.9 min.", "r²SCAN+U single point, 5 runs (20 atoms, spin-polarised, light settings): from 55 s (12 k-points) to 2.5 min (16 k-points) on 4 vCPUs (Intel Xeon), summing to 7.3 min.", "r²SCAN+U search for the lowest filling of the orbitals, 2 runs (20 atoms, 4 k-points, spin-polarised, light settings): 67 to 75 s each on 4 vCPUs (Intel Xeon).", "r²SCAN+U relaxation, 3 runs (20 atoms, spin-polarised): from 4.8 min (60 k-points, 2 steps) to 6.8 min (18 k-points, 12 steps) on 16 vCPUs (Intel Xeon), summing to 17 min.", "r²SCAN+U single point with band energies, 3 runs (20 atoms, spin-polarised): from 60 s (60 k-points, bands at 31 k-points) to 2.9 min (60 k-points, bands at 45 k-points) on 16 vCPUs, summing to 5.0 min.", "r²SCAN+U+SOC single point with band energies (20 atoms, 12 k-points, bands at 19 k-points): 11 min on 16 vCPUs (Intel Xeon).", "r²SCAN+U+SOC single point with band energies (20 atoms, 12 k-points, with a search for the band edges over many further k-points): 23 min on 32 vCPUs (Intel Xeon).", "Together these used 24 vCPU-hours."]}}